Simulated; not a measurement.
{"formula": "Rb3PrNd2S6", "space_group": "C2/m", "property": "effective masses", "method": {"name": "r²SCAN+rVV10 without spin–orbit coupling or phonons, as the bare bands' conductivity masses, averaged over each edge's carriers at 300 K", "program": "Our DFT code and BoltzTraP2 26.3.1", "known_error": "We have no test with 4f electrons in the core, and in our tests against HSE06 with spin–orbit coupling, r²SCAN's mean masses were 8% off for the electrons of 12 semiconductors and 13% off for the holes of nine, which were mostly too light."}, "notes": ["A carrier's mass is the harmonic mean over directions.", "The distance to the next band is the least at one k-point, among the states within 0.1 eV of the edge.", "Real 4f levels, which are left out, can lie within the gap, and then take the place of a band edge.", "Coordinates of k are in the reciprocal axes of the conventional cell.", "The remaining notes are on the crystal's structure and ground state.", "Pr and Nd are calculated as trivalent, with their 4f electrons held in the core, so those moments and levels are left out. Their PAW files are pslibrary's, regenerated with an added f projector that was set by agreement with VASP.", "The gap in r²SCAN+rVV10 is usually too narrow, but the 4f levels that are left out, above all Pr's and Tb's, can really lie inside a wide gap, and make the real one narrower still."], "caution": "Some of these results are doubtful; see the notes after them.", "structure": {"cell": {"a": 7.283, "b": 12.617, "c": 8.009, "beta": 107.64}, "sites": [["Rb", "2a", 0, 0, 0], ["Rb", "4g", 0, 0.3335, 0], ["Pr", "2d", 0, 0.5, 0.5], ["Nd", "4h", 0, 0.1666, 0.5], ["S", "4i", 0.2316, 0, 0.7007], ["S", "8j", 0.2345, 0.3324, 0.7006]], "relaxed_in": "r²SCAN+rVV10", "starting_structure": "a calculated one from the Alexandria database"}, "values": {"electron_mass_mₑ": 0.56, "electron_masses_by_direction_mₑ": {"along a": 0.51, "along b": 0.51, "normal to the ab plane": 0.71}, "electron_density_of_states_mass_mₑ": 1.4, "effective_density_of_conduction_states_at_300_K_per_cm3": 4e+19, "conduction_bottom_at": "zone-boundary point k = (0.5, 0.5, −0.5)", "distance_to_the_next_conduction_band_eV": 0.45, "hole_mass_mₑ": 1.0, "hole_masses_by_direction_mₑ": {"along b": 0.73, "along a": 0.73, "normal to the ab plane": 3.9}, "hole_density_of_states_mass_mₑ": 1.8, "effective_density_of_valence_states_at_300_K_per_cm3": 6.2e+19, "valence_top_at": "Γ", "distance_to_the_next_valence_band_eV": 0.0}, "ground_state": {"method": "r²SCAN+rVV10", "program": "our DFT code", "energy_above_hull_meV_per_atom": 0, "magnetic_order_without_4f_moments": "none"}, "notes_on_the_results": {"notes": ["Two bands meet at the valence top, to within 5 meV.", "A check of the slopes at some points suggests that the interpolation makes the holes about 9% too heavy."]}, "run_times": {"this_property": ["Our DFT code, r²SCAN+rVV10 single point with band energies, 6 runs (12 atoms, 30 k-points): from 10 s (bands at 55 k-points) to 22 s (bands at 320 k-points) on 16 vCPUs, summing to 90 s.", "BoltzTraP2, band interpolation and Boltzmann transport (12 atoms, 9 bands, 714 irreducible k-points): 42 s on 4 vCPUs (AMD EPYC).", "Together these used 27 vCPU-minutes."]}}